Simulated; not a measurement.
{"formula": "Ce2PICl", "space_group": "P3m1", "property": "band gap", "method": {"name": "HSE06, without phonons or spin–orbit coupling", "program": "dft", "known_error": "In our tests HSE06 gave no result for about one crystal in 500."}, "notes": ["The remaining notes are on the crystal's structure and ground state.", "r²SCAN leaves the 4f electron of trivalent Ce at the Fermi level, which can make an insulator a metal. A partly filled 4f shell has several states in r²SCAN, and a calculation can end in one that is up to 0.1 eV per atom above the lowest.", "Without a U, r²SCAN+rVV10 can turn an insulating oxide or halide with moments into a metal.", "r²SCAN+rVV10 can give a metal moments that are too large, or that the real one lacks, and can choose the wrong order."], "caution": "The crystal's structure or ground state is in some doubt; see the notes after the results.", "structure": {"cell": {"a": 4.206, "c": 10.087}, "sites": [["Ce", "1a", 0, 0, 0], ["Ce", "1b", "1/3", "2/3", 0.3189], ["P", "1c", "2/3", "1/3", 0.1593], ["I", "1a", 0, 0, 0.5307], ["Cl", "1b", "1/3", "2/3", 0.8405]], "relaxed_in": "r²SCAN+rVV10", "starting_structure": "a calculated one from the Open Quantum Materials Database"}, "values": {"band_gap_eV": null}, "ground_state": {"method": "r²SCAN+rVV10", "program": "dft", "energy_above_hull_meV_per_atom": 0, "band_gap_eV": 0.0, "band_gap_with_spin_orbit_eV": 0.0, "magnetic_order": "antiferromagnetic", "kind_of_order_is_decided_in_this_method": false}, "notes_on_the_results": {"notes": ["HSE06 gave no result. The electrons did not reach self-consistency.", "The remaining notes are on the crystal's structure and ground state.", "The crystal's relaxation moved far from the starting structure.", "The magnetic order is undecided, since the lowest states are too close to rank with confidence.", "The magnetic order is in doubt, since the runs that ranked the orders may have filled the orbitals differently."]}, "run_times": {"this_property": ["HSE06 single point with band energies, with its SCF unconverged, 2 runs (10 atoms, 72 k-points, bands at 11 k-points, spin-polarised): 2.5 to 4.1 min each on 16 vCPUs (Intel Xeon).", "HSE06 single point with band energies, with its SCF unconverged, 2 runs (10 atoms, 72 k-points, bands at 11 k-points, spin-polarised): 1.7 to 3.2 min each on 32 vCPUs (AMD EPYC).", "PBEsol+U single point, 2 runs (10 atoms, 8 k-points, spin-polarised): 11 to 50 s each on 4 vCPUs (AMD EPYC).", "PBEsol+U search for the lowest filling of the orbitals (10 atoms, 8 k-points, spin-polarised, light settings): 50 s on 4 vCPUs (AMD EPYC).", "Together these used 4.5 vCPU-hours."]}}